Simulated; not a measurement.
{"fragment": "SiH2CH2CHCH2", "formula": "SiC3H7", "face": "CoSi(100)", "about": "Part of a network of reactions for the thermal atomic layer deposition of CoSi on itself. The slab was cut from the crystal at rev-vdW-DF2's lattice (a = 4.419 Å), and is 7.5 Å thick, with its lowest 50% of atoms held and Co and Si outermost. In rev-vdW-DF2 it had the lowest surface energy, by only 1 to 3%, of 29 endings of 6 low-index faces that aren't polar, each in its smallest cell, at chemical potentials midway between those of the film's equilibria with its two neighbouring solids. In rev-vdW-DF2's tests of this slab with Cl, CO and an adatom, a finer k-mesh than the energies' moved an energy of adsorption by up to 0.008 eV (0.5%), a wider cell (where the site was the same) by 0.005 eV (0.3%), and more held layers by 0.01 eV (0.7%), where the percentages are of those energies' mean size. The clean slab has no moment in rev-vdW-DF2, but r²SCAN+rVV10 has a magnetic state that is 20 meV an atom lower, which isn't used.", "method": "Plane-wave PAW DFT. rev-vdW-DF2 made the structures and vibrations, from starts that learned potentials proposed, and r²SCAN+rVV10, optB88-vdW and RPBE are single points on those structures. optB88-vdW is close kin to rev-vdW-DF2, so their agreement shows little, and RPBE has no dispersion, so it binds large fragments too weakly. A star marks what is adsorbed. Each fragment is alone in its cell on a clean face, where a film that grows is crowded and rough. Energies are electronic, with no zero-point energy unless they say so. The slab is Co48Si48, with its lowest 48 atoms held, in a cell of 1.17 nm² by 25 Å, with a dipole correction. Its k-mesh is 2×2 shifted for structures and 3×3 for energies, which are extrapolated from a Gaussian smearing of 0.2 eV. Each energy had a search for lower electronic states. rev-vdW-DF2's also tested for a magnet, and the other methods have spin only where it found one. Free molecules and solids were relaxed in rev-vdW-DF2 too, in cells and meshes of their own, and each method has one cutoff for them and the slab. Atoms count as bonded within 1.22 times the sum of their covalent radii plus 0.1 Å, and hollows of different stacking aren't told apart. Wavenumbers are with the slab held still, so by the reduced mass the stretch of a bond to one of its atoms is too low, by up to about half where that atom is much the lighter.", "search": "The learned potential PET-MAD relaxed 112 starts, which were made by docking it at random sites. It then tried 64 changes to the lowest. Another learned potential relaxed 144 more starts. DFT relaxed 5 of the proposed structures.", "known_errors": ["Against 9 binding energies of H, O and small molecules on Ru, Rh and Ir, derived from measurements, the mean absolute error was 0.33 eV (29% of the mean size) in rev-vdW-DF2, 0.49 (43%) in r²SCAN+rVV10, 0.33 (29%) in optB88-vdW and 0.29 (25%) in RPBE. In rev-vdW-DF2, all of them were too strong. RPBE's error is mostly that of NH₃ and two alkanes, which it binds too weakly or not at all. In rev-vdW-DF2, 7 differences between them of over 0.2 eV (0.61 on average) were 25% off, and 100% had the right sign. So rev-vdW-DF2 missed our pass mark (0.2 eV and 25%, with differences under 50% off and 85% right in sign). Trends between faces are barely tested. No measured case had a halogen, a precursor or a large ligand, or was on Mo or a compound.", "A random 75 early fragments were searched again, about three times as hard and from another seed. In rev-vdW-DF2 that found a state over 0.1 eV lower (3% of a mean formation energy) in 6 of them, by at most 0.8 eV. The larger ones among them had had about 50 to 65 starts on PET-MAD, where later ones have 112."], "first_starts_that_became_something_else_on_PET-MAD": {"SiHCH2CHCH2* + H*": 2, "cyclo[CH(CH2)CH2SiH2]*": 1, "CH2CHCH2* + SiH2*": 1}, "formation_energy_eV": {"reaction": "3 CH4(g) + SiH4(g) → SiH2CH2CHCH2* + 4.5 H2(g)", "rev-vdW-DF2": 0.55, "r²SCAN+rVV10": 0.57, "optB88-vdW": 0.76, "RPBE": 2.1, "range": "1.55 eV, 156% of their mean size (0.21 eV without RPBE)", "signs": "agree"}, "in_rev-vdW-DF2": {"bonded": "C to 1 Co (×2); Si to 2 Co and 3 Si; H to 1 Co", "bonds_to_the_slab_Å": {"C1–Co(s)": [2.07], "C4–Co(s)": [2.11], "Si9–Co(s)": [2.27, 2.38], "Si9–Si(s)": [2.78, 2.83, 2.87], "H10–Co(s)": [1.58]}, "own_bonds_Å": {"C1–C4": 1.42, "C4–C6": 1.5, "C6–Si9": 1.91, "Si9–H10": 1.77, "Si9–H11": 1.51}, "bader_charge_e": -0.08, "bader_charges_e": {"C1": -0.17, "C4": -0.13, "C6": -0.63, "Si9": 1.77}, "work_function_eV": {"clean": 4.79, "with_it": 4.33}, "d_band_centre_of_the_bonded_atoms_when_clean_eV": -1.15, "largest_move_of_a_slab_atom_Å": 0.21, "wavenumbers_cm-1": "102 120 137 206 263 284 375 382 448 464 590 636 708 756 784 884 904 927 965 1029 1129 1171 1200 1345 1383 1438 1652 2035 2905 2953 2979 2989 3074", "poses_and_their_eV_above_it_on_the_structures_mesh": [["C to 1 Co (×2); Si to 2 Co and 3 Si; H to 1 Co", 0.0], ["C to 1 Co (×2); Si to 2 Co and 3 Si; H to 1 Co", 0.03], ["C to 1 Co (×2); Si to 2 Co and 2 Si; H to 1 Co", 0.06], ["C to 1 Co (×2); Si to 2 Co and 2 Si; H to 1 Co", 0.09], ["C to 1 Co (×2); Si to 2 Co and 2 Si; H to 1 Co", 0.22]], "structure_Å": "C1 0.00 0.00 2.08; H2 1.00 0.31 2.38; H3 -0.25 -1.03 2.35; C4 -1.04 0.97 2.08; H5 -2.05 0.57 2.26; C6 -0.84 2.38 2.58; H7 0.23 2.60 2.68; H8 -1.30 2.50 3.58; Si9 -1.51 3.74 1.43; H10 -3.27 3.84 1.63; H11 -1.21 5.03 2.16; Co(s) -0.34 0.60 0.12; Co(s) -0.86 3.18 -0.79; Si(s) -1.92 5.43 -0.74; Si(s) -2.46 1.57 -0.11; Si(s) 0.74 4.78 -0.01; Co(s) -3.31 3.73 0.06"}, "run_times": ["a search for a fragment's poses with the learned potential PET-MAD (107 atoms): 624 s on 16 vCPUs (AMD EPYC).", "relaxations with a learned potential, and not DFT (107 atoms): 27 s on one shared H100.", "rev-vdW-DF2 relaxation of a slab, 6 runs (96 to 107 atoms): 26 to 182 s each on 16 vCPUs (AMD EPYC).", "rev-vdW-DF2 single point on a slab, with a search for lower electronic states, 3 runs (96 to 107 atoms): 18 to 693 s each on 16 vCPUs (AMD EPYC).", "r²SCAN+rVV10 single point on a slab, with a search for lower electronic states, 2 runs (96 to 107 atoms): 173 to 191 s each on 16 vCPUs (AMD EPYC).", "optB88-vdW single point on a slab, with a search for lower electronic states, 2 runs (96 to 107 atoms): 42 to 71 s each on 16 vCPUs (AMD EPYC).", "RPBE single point on a slab, with a search for lower electronic states, 2 runs (96 to 107 atoms): 36 to 53 s each on 16 vCPUs (AMD EPYC).", "rev-vdW-DF2 force constants of an adsorbate by finite differences in the DFT code, 2 runs (107 atoms): 620 to 935 s each on 16 vCPUs (AMD EPYC)."]}